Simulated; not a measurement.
{"step": "N2* → 2 N*", "face": "CsCl-type RuSi(110)", "about": "Part of a network of reactions for the thermal atomic layer deposition of RuSi on itself. The slab was cut from the crystal at rev-vdW-DF2's lattice (a = 2.931 Å), and is 6.3 Å thick, with its lowest 50% of atoms held and Ru and Si outermost. In rev-vdW-DF2 it had the lowest surface energy of 8 endings of 5 low-index faces that aren't polar, each in its smallest cell, at chemical potentials midway between those of the film's equilibria with its two neighbouring solids. In rev-vdW-DF2's tests of this slab with Cl, CO and an adatom, a finer k-mesh than the energies' moved an energy of adsorption by up to 0.03 eV (1.5%), a wider cell (where the site was the same) by 0.02 eV (1.1%), and more held layers by 0.04 eV (2.2%), where the percentages are of those energies' mean size. The film is taken to be this form of the crystal, though it may grow in another, or be amorphous.", "method": "Plane-wave PAW DFT in our DFT code. rev-vdW-DF2 made the structures and vibrations, from starts that learned potentials proposed, and r²SCAN+rVV10, optB88-vdW and RPBE are single points on those structures. optB88-vdW is close kin to rev-vdW-DF2, so their agreement shows little, and RPBE has no dispersion, so it binds large fragments too weakly. A star marks what is adsorbed. Each fragment is alone in its cell on a clean face, where a film that grows is crowded and rough. Energies are electronic, with no zero-point energy unless they say so. The slab is Ru32Si32, with its lowest 32 atoms held, in a cell of 0.97 nm² by 22.5 Å, with a dipole correction. Its k-mesh is 2×2 shifted for structures and 3×3 for energies, which are extrapolated from a Gaussian smearing of 0.2 eV. Each energy had a search for lower electronic states. rev-vdW-DF2's also tested for a magnet, and the other methods have spin only where it found one. Wavenumbers are with the slab held still, so by the reduced mass the stretch of a bond to one of its atoms is too low, by up to about half where that atom is much the lighter. Reactants and products are each at their lowest found, and apart, from runs that aren't among those timed here. Free molecules and solids were relaxed in rev-vdW-DF2 too, in cells and meshes of their own, and each method has one cutoff for them and the slab. Atoms count as bonded within 1.22 times the sum of their covalent radii plus 0.1 Å, and hollows of different stacking aren't told apart.", "search": "The learned potential PET-MAD began 18 scans and 40 guesses with the bonds half made, and refined the lowest, which it also tried at 24 other places. Another learned potential climbed from 32 copies of the lowest tops. DFT tried 3 of the lowest paths, and a lower one may exist. Moves between sites and conformers are taken to be faster than the step. One calculator jumped between all these structures, which is the likely cause of any warning on its trajectory's energy.", "known_errors": ["Against 15 barriers of small molecules on Ru, Rh, Ir and NiAl, derived from measurements (three are those of functionals that match molecular beams, one of them RPBE), the mean absolute error was 0.41 eV (46% of the mean size) in rev-vdW-DF2, 0.50 (55%) in r²SCAN+rVV10, 0.35 (39%) in optB88-vdW and 0.16 (18%) in RPBE. On average rev-vdW-DF2 put the 7 from the gas 0.56 eV (77%) too low, the 5 splittings on the surface 0.29 eV (31%) too low and the 3 recombinations 0.28 eV (22%) too high. In rev-vdW-DF2, 29 differences between them of over 0.2 eV (0.87 on average) were 58% off, and 86% had the right sign. So rev-vdW-DF2 missed our pass mark (0.2 eV and 25%, with differences under 50% off and 85% right in sign). RPBE met it. Trends between faces are barely tested. No measured case had a halogen, a precursor or a large ligand, or was on Mo or a silicide.", "A random 162 steps were searched again on PET-MAD alone, about three times as hard and from another seed. In rev-vdW-DF2 its top was over 0.1 eV lower (about 14% of a typical barrier) in 24, and that much higher in 11. Only 10 of the lower ones were converged saddles that lead to the products, and those were at most 0.5 eV lower.", "As a test of the program alone, VASP made r²SCAN+rVV10 single points on the same structures for 1099 steps of smaller fragments without spin. Its barriers differed from our DFT code's by a mean 0.004 eV (0.6% of their mean size), and by at most 0.03."], "outcome": "The top is a saddle that was converged on DFT's forces, with a negative curvature along its mode. DFT relaxations from its two sides gave the structures before and after it. Those could stop at 0.05 eV/Å, so either may be a shelf and no true minimum.", "top_above_the_reactants_eV": {"rev-vdW-DF2": 2.58, "r²SCAN+rVV10": 2.68, "optB88-vdW": 2.58, "RPBE": 3.06, "range": "0.48 eV, 18% of their mean size (0.10 eV without RPBE)"}, "top_above_the_free_molecule_eV": {"rev-vdW-DF2": 2.03, "r²SCAN+rVV10": 2.09, "optB88-vdW": 2.05, "RPBE": 2.93, "range": "0.90 eV, 40% of their mean size (0.06 eV without RPBE)", "signs": "agree"}, "reaction_energy_eV": {"rev-vdW-DF2": 0.33, "r²SCAN+rVV10": 0.26, "optB88-vdW": 0.34, "RPBE": 1.0, "range": "0.74 eV, 153% of their mean size (0.08 eV without RPBE)", "signs": "agree"}, "rates": {"about": "By transition-state theory, at kT/h over the highest in free energy of the top and the two sides, with no tunnelling, diffusion or count of equivalent paths. Where two fragments meet, a constant is per site, and is to be multiplied by both coverages. The adsorbate's atoms vibrate harmonically on a rigid slab, with imaginary modes and those under 50 cm⁻¹ raised to that, which understates the entropy of what is loosely bound.", "°C": [200, 300, 400], "forward": {"rev-vdW-DF2_zero_point_change_to_the_top_eV": -0.06, "rev-vdW-DF2_prefactor_over_the_top_at_300_°C_per_s": "4.1e+11", "log10_rate_constant_per_s": {"rev-vdW-DF2": [-15.2, -10.6, -7.3], "r²SCAN+rVV10": [-16.3, -11.4, -8.0], "optB88-vdW": [-15.2, -10.5, -7.3], "RPBE": [-20.4, -14.8, -10.9], "range": [5.2, 4.3, 3.6], "range_without_RPBE": [1.1, 0.9, 0.7]}}, "backward": {"rev-vdW-DF2_zero_point_change_to_the_top_eV": -0.05, "rev-vdW-DF2_prefactor_over_the_top_at_300_°C_per_s": "1.4e+13", "log10_rate_constant_per_s": {"rev-vdW-DF2": [-10.4, -6.2, -3.3], "r²SCAN+rVV10": [-12.1, -7.7, -4.5], "optB88-vdW": [-10.2, -6.1, -3.2], "RPBE": [-8.3, -4.5, -1.8], "range": [3.8, 3.2, 2.7], "range_without_RPBE": [1.9, 1.6, 1.3]}}, "from_the_gas": {"about": "Of an ideal gas that is trapped at every collision, and then either leaves or takes this step, on 15 sites a nm².", "collisions_per_site_and_s_at_10_Pa": [15000.0, 14000.0, 13000.0], "log10_chance_per_collision": {"rev-vdW-DF2": [-25.4, -21.6, -18.8], "r²SCAN+rVV10": [-25.9, -22.0, -19.2], "optB88-vdW": [-25.6, -21.7, -19.0], "RPBE": [-34.9, -29.4, -25.6], "range": [9.5, 7.8, 6.8], "range_without_RPBE": [0.5, 0.4, 0.4]}}}, "in_rev-vdW-DF2": {"apart": {"N2*": "N to 1 Ru", "N*": "N to 2 Ru and 1 Si"}, "along_the_path": {"before": {"eV_against_the_top_on_the_structures_mesh": -0.65, "parting_N1–N2_Å": 1.32, "bonded": "N to 1 Ru and 1 Si (×2)"}, "top": {"eV_against_the_top_on_the_structures_mesh": 0.0, "parting_N1–N2_Å": 1.84, "bonded": "N to 1 Ru and 1 Si; N to 2 Ru and 1 Si"}, "after": {"eV_against_the_top_on_the_structures_mesh": -2.21, "parting_N1–N2_Å": 2.94, "bonded": "N to 2 Ru and 1 Si (×2)"}}, "at_the_top": {"bonds_to_the_slab_Å": {"N1–Si(s)": [1.8], "N1–Ru(s)": [2.03], "N2–Si(s)": [1.74], "N2–Ru(s)": [2.02, 2.19]}, "bader_charge_e": -2.22, "bader_charges_e": {"N1": -1.04, "N2": -1.18}, "work_function_eV": {"clean": 5.14, "with_it": 5.4}, "d_band_centre_of_the_bonded_atoms_when_clean_eV": -1.33, "largest_move_of_a_slab_atom_Å": 0.36, "wavenumbers_cm-1": "499i 252 442 488 519 687", "structure_Å": "N1 0.00 0.00 1.37; N2 1.11 1.40 0.93; Si(s) -1.40 -0.08 0.24; Ru(s) 1.32 -0.30 -0.14; Si(s) 0.06 2.38 -0.06; Ru(s) 2.93 2.06 -0.08"}}, "notes": ["No barrier was sought between the gas and its adsorbed state."], "run_times": ["a search for a fragment's poses with the learned potential PET-MAD (66 atoms): 131 s on 16 vCPUs (Intel Xeon).", "a search for a step's saddles with the learned potential PET-MAD (66 atoms): 550 s on 16 vCPUs (AMD EPYC).", "rev-vdW-DF2 search for a saddle and its ends in our DFT code, with the learned potential PET-MAD choosing the steps, 2 runs (66 atoms): 294 to 385 s each on 16 vCPUs (Intel Xeon).", "rev-vdW-DF2 relaxation of a slab in our DFT code (64 atoms): 22 s on 16 vCPUs (AMD EPYC).", "rev-vdW-DF2 single point on a slab in our DFT code, with a search for lower electronic states, 3 runs (64 to 66 atoms): 13 to 155 s each on 16 vCPUs (AMD EPYC).", "r²SCAN+rVV10 single point on a slab in our DFT code, with a search for lower electronic states, 2 runs (64 to 66 atoms): 57 to 87 s each on 16 vCPUs (AMD EPYC).", "optB88-vdW single point on a slab in our DFT code, with a search for lower electronic states, 2 runs (64 to 66 atoms): 25 to 71 s each on 16 vCPUs (AMD EPYC, Intel Xeon).", "RPBE single point on a slab in our DFT code, with a search for lower electronic states, 2 runs (64 to 66 atoms): 15 to 23 s each on 16 vCPUs (AMD EPYC).", "searches for saddles and their ends with a learned potential, and not DFT (66 atoms): 14 s on one shared H100.", "rev-vdW-DF2 force constants of an adsorbate by finite differences in our DFT code (66 atoms): 89 s on 16 vCPUs (AMD EPYC)."]}